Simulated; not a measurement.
{"formula": "Ba6GeO2", "space_group": "C2/m", "property": "magnetic moments under pressure", "method": {"name": "r²SCAN+rVV10, from cells of slightly less and more volume with the shape and atoms relaxed, at 0 K", "program": "dft", "known_error": "In our tests of r²SCAN on three strongly magnetic metals, the net moment's fall with pressure was within 12% of the measured one in two of them, but three times too small in YFe₂, and in 29 crystals whose d ln m/d ln V was 1 or more, another meta-GGA found no magnetic order in half, and typically differed by a factor of two in the rest."}, "notes": ["Its molecules, chains or layers are only weakly bound to one another, so the modulus, and any slope per GPa, is rough.", "The remaining notes are on the crystal's structure and ground state.", "r²SCAN+rVV10 can give a metal moments that are too large, or that the real one lacks, and can choose the wrong order."], "caution": "Some of these results are doubtful; see the notes after them.", "structure": {"cell": {"a": 15.011, "b": 5.561, "c": 10.527, "beta": 129.14}, "sites": [["Ba", "4i", 0.0174, 0, 0.3265], ["Ba", "4i", 0.2848, 0, 0.1442], ["Ba", "4i", 0.3438, 0, 0.7871], ["Ge", "2a", 0, 0, 0], ["O", "4i", 0.1955, 0, 0.8365]], "relaxed_in": "r²SCAN+rVV10", "starting_structure": "a calculated one from the Alexandria database"}, "values": {"log_moment_slope_with_log_volume": -0.61, "hydrostatic_bulk_modulus_GPa": 10.2}, "ground_state": {"method": "r²SCAN+rVV10", "program": "dft", "energy_above_hull_meV_per_atom": 73, "magnetic_order": "ferromagnetic", "kind_of_order_is_decided_in_this_method": false}, "notes_on_the_results": {"notes": ["With 2% less and more volume (steps of 0.02 in ln V), and the shape and atoms relaxed, in the same magnetic order, the pressure changes by +0.22 and −0.19 GPa, which is a bulk modulus of 10.2 GPa. Each 1% of volume changes a by 0.10%, b by 0.19% and c by 0.62%, and the angles too.", "The integral of the spin density's size, which is 0.22 μB per atom, changes by +1.14% when squeezed and by −1.31% when stretched, so d ln m/d ln V is −0.61. The net moment changes by −0.008 and +0.025 μB per formula unit.", "In this method a strain lowers the structure's energy, so it is mechanically unstable, and these results are for it with its symmetry kept.", "The remaining notes are on the crystal's structure and ground state.", "The magnetic order is undecided, since no order with opposed spins was tried."]}, "run_times": {"this_property": ["r²SCAN+rVV10 relaxation in a fixed cell, 9 runs (9 atoms, 288 k-points, spin-polarised): from 60 s (2 steps) to 1.7 min (4 steps) on 16 vCPUs (AMD EPYC), summing to 12 min."]}}